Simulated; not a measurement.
{"series": "Ions by the loss of H from MH(SMe), in the gas", "what_changes": "the central atom, M", "about": "These values are gathered from the members' own records, and the series may have further members that aren't given here. A pair of members is compared in the methods that have both. The methods disagree on it if two put it in opposite orders, each by more than any stated margin, and it's otherwise too close to tell if one is within that margin. Signs are counted likewise. A percentage is null where the mean size is within the margin. Agreement between methods doesn't show that they're right.", "quantities": [{"quantity": "the threshold at 0 K of dissociative attachment, with the electron on what is lost, in eV", "methods_and_checks": ["A threshold is the least energy that an electron has to bring for the parts at rest, with no barrier or resonance calculated, and a negative one means that the step gives out energy. Single points in PySCF, in a triple-zeta basis with diffuse functions (quadruple zeta for CCSD(T)), on ωB97X-D3(BJ) structures, with a shared spin–orbit shift and, unless the value is vertical, zero-point energy. A member may never have been made. Each ion has the lowest form that any start reached. Other isomers weren't searched for, and may lie lower. Thresholds of attachment aren't checked against measurements."], "members": [{"member": "e⁻ + ZnH(SMe) → Zn(SMe) + H⁻", "ωB97M-V": 2.58, "PBE0-D3(BJ)": 2.57, "r²SCAN-D4": 2.56, "B2GP-PLYP-D3(BJ)": 2.7, "CCSD(T)": 2.62}, {"member": "e⁻ + AlH(SMe) → Al(SMe) + H⁻", "ωB97M-V": 0.89, "PBE0-D3(BJ)": 1.25, "r²SCAN-D4": 1.36, "B2GP-PLYP-D3(BJ)": 1.26, "CCSD(T)": 1.07}, {"member": "e⁻ + SeH(SMe) → Se(SMe) + H⁻", "ωB97M-V": 2.0, "PBE0-D3(BJ)": 2.07, "r²SCAN-D4": 1.95, "B2GP-PLYP-D3(BJ)": 2.15, "CCSD(T)": 2.06}, {"member": "e⁻ + TeH(SMe) → Te(SMe) + H⁻", "ωB97M-V": 1.77, "PBE0-D3(BJ)": 1.86, "r²SCAN-D4": 1.75, "B2GP-PLYP-D3(BJ)": 1.93, "CCSD(T)": 1.83}], "agreement": {"margin": 0.05, "all methods": {"on_each_member's_sign": {"agree": 4, "disagree": 0}, "on_each_pair's_order": {"agree": 6, "disagree": 0}}, "PBE0-D3(BJ) against ωB97M-V": {"on_each_member's_sign": {"agree": 4, "disagree": 0}, "on_each_pair's_order": {"agree": 6, "disagree": 0}, "mean_difference": 0.127, "mean_absolute_difference_as_percent_of_the_mean_size": 7.3, "mean_absolute_difference_in_changes_between_members_as_percent_of_their_mean_size": 21.3}, "r²SCAN-D4 against ωB97M-V": {"on_each_member's_sign": {"agree": 4, "disagree": 0}, "on_each_pair's_order": {"agree": 6, "disagree": 0}, "mean_difference": 0.095, "mean_absolute_difference_as_percent_of_the_mean_size": 7.7, "mean_absolute_difference_in_changes_between_members_as_percent_of_their_mean_size": 29.4}, "B2GP-PLYP-D3(BJ) against ωB97M-V": {"on_each_member's_sign": {"agree": 4, "disagree": 0}, "on_each_pair's_order": {"agree": 6, "disagree": 0}, "mean_difference": 0.2, "mean_absolute_difference_as_percent_of_the_mean_size": 11.0, "mean_absolute_difference_in_changes_between_members_as_percent_of_their_mean_size": 14.3}, "CCSD(T) against ωB97M-V": {"on_each_member's_sign": {"agree": 4, "disagree": 0}, "on_each_pair's_order": {"agree": 6, "disagree": 0}, "mean_difference": 0.085, "mean_absolute_difference_as_percent_of_the_mean_size": 4.7, "mean_absolute_difference_in_changes_between_members_as_percent_of_their_mean_size": 7.9}}}, {"quantity": "the threshold at 0 K of dissociative ionisation, in eV", "methods_and_checks": ["A threshold is the least energy that an electron has to bring for the parts at rest, with no barrier or resonance calculated, and a negative one means that the step gives out energy. Single points in PySCF, in a triple-zeta basis with diffuse functions (quadruple zeta for CCSD(T)), on ωB97X-D3(BJ) structures, with a shared spin–orbit shift and, unless the value is vertical, zero-point energy. A member may never have been made. Each ion has the lowest form that any start reached. Other isomers weren't searched for, and may lie lower. The check that follows covers only the members that are marked as within it. On 16 measured thresholds of dissociative ionisation (of halomethanes, three hydrides and three carbonyls), ωB97M-V is off by a mean of 0.25 eV (2.1%), which passes the limit of 3% that was set beforehand, as do its trends."], "members": [{"member": "e⁻ + ZnH(SMe) → Zn(SMe)⁺ + H + 2 e⁻", "ωB97M-V": 11.11, "PBE0-D3(BJ)": 10.95, "r²SCAN-D4": 11.15, "B2GP-PLYP-D3(BJ)": 10.95, "CCSD(T)": 11.1}, {"member": "e⁻ + AlH(SMe) → Al(SMe)⁺ + H + 2 e⁻", "ωB97M-V": 9.89, "PBE0-D3(BJ)": 9.95, "r²SCAN-D4": 10.05, "B2GP-PLYP-D3(BJ)": 9.91, "CCSD(T)": 10.08}, {"member": "e⁻ + SeH(SMe) → Se(SMe)⁺ + H + 2 e⁻", "note": "In the reference determinant of CCSD(T), Se(SMe)⁺ is a mixture of spins (⟨S²⟩ is 0.41, against 0.00 for a pure singlet), which makes CCSD(T) less sure.", "ωB97M-V": 11.26, "PBE0-D3(BJ)": 11.18, "r²SCAN-D4": 11.14, "B2GP-PLYP-D3(BJ)": 11.11, "CCSD(T)": 11.22}, {"member": "e⁻ + TeH(SMe) → Te(SMe)⁺ + H + 2 e⁻", "note": "The singlet of Te(SMe)⁺ lies too close to its triplet to be sure of its spin.", "ωB97M-V": 10.75, "PBE0-D3(BJ)": 10.6, "r²SCAN-D4": 10.55, "B2GP-PLYP-D3(BJ)": 10.56, "CCSD(T)": 10.74}], "agreement": {"margin": 0.05, "all methods": {"on_each_member's_sign": {"agree": 4, "disagree": 0}, "on_each_pair's_order": {"agree": 5, "disagree": 0, "too_close_to_tell": 1}}, "PBE0-D3(BJ) against ωB97M-V": {"on_each_member's_sign": {"agree": 4, "disagree": 0}, "on_each_pair's_order": {"agree": 6, "disagree": 0}, "mean_difference": -0.0825, "mean_absolute_difference_as_percent_of_the_mean_size": 1.0, "mean_absolute_difference_in_changes_between_members_as_percent_of_their_mean_size": 16.3}, "r²SCAN-D4 against ωB97M-V": {"on_each_member's_sign": {"agree": 4, "disagree": 0}, "on_each_pair's_order": {"agree": 5, "disagree": 0, "too_close_to_tell": 1}, "mean_difference": -0.03, "mean_absolute_difference_as_percent_of_the_mean_size": 1.2, "mean_absolute_difference_in_changes_between_members_as_percent_of_their_mean_size": 27.7}, "B2GP-PLYP-D3(BJ) against ωB97M-V": {"on_each_member's_sign": {"agree": 4, "disagree": 0}, "on_each_pair's_order": {"agree": 6, "disagree": 0}, "mean_difference": -0.12, "mean_absolute_difference_as_percent_of_the_mean_size": 1.2, "mean_absolute_difference_in_changes_between_members_as_percent_of_their_mean_size": 14.3}, "CCSD(T) against ωB97M-V": {"on_each_member's_sign": {"agree": 4, "disagree": 0}, "on_each_pair's_order": {"agree": 6, "disagree": 0}, "mean_difference": 0.0325, "mean_absolute_difference_as_percent_of_the_mean_size": 0.6, "mean_absolute_difference_in_changes_between_members_as_percent_of_their_mean_size": 15.4}}}, {"quantity": "the threshold at 0 K of dissociative attachment, with the electron on what remains, in eV", "methods_and_checks": ["A threshold is the least energy that an electron has to bring for the parts at rest, with no barrier or resonance calculated, and a negative one means that the step gives out energy. Single points in PySCF, in a triple-zeta basis with diffuse functions (quadruple zeta for CCSD(T)), on ωB97X-D3(BJ) structures, with a shared spin–orbit shift and, unless the value is vertical, zero-point energy. A member may never have been made. Each ion has the lowest form that any start reached. Other isomers weren't searched for, and may lie lower. Thresholds of attachment aren't checked against measurements."], "members": [{"member": "e⁻ + ZnH(SMe) → Zn(SMe)⁻ + H", "ωB97M-V": 1.67, "PBE0-D3(BJ)": 1.58, "r²SCAN-D4": 1.69, "B2GP-PLYP-D3(BJ)": 1.58, "CCSD(T)": 1.63}, {"member": "e⁻ + AlH(SMe) → Al(SMe)⁻ + H", "ωB97M-V": 1.44, "PBE0-D3(BJ)": 1.36, "r²SCAN-D4": 1.48, "B2GP-PLYP-D3(BJ)": 1.46, "CCSD(T)": 1.41}, {"member": "e⁻ + SeH(SMe) → Se(SMe)⁻ + H", "ωB97M-V": 0.95, "PBE0-D3(BJ)": 0.93, "r²SCAN-D4": 0.94, "B2GP-PLYP-D3(BJ)": 0.89, "CCSD(T)": 0.91}, {"member": "e⁻ + TeH(SMe) → Te(SMe)⁻ + H", "ωB97M-V": 0.61, "PBE0-D3(BJ)": 0.6, "r²SCAN-D4": 0.62, "B2GP-PLYP-D3(BJ)": 0.56, "CCSD(T)": 0.58}], "agreement": {"margin": 0.05, "all methods": {"on_each_member's_sign": {"agree": 4, "disagree": 0}, "on_each_pair's_order": {"agree": 6, "disagree": 0}}, "PBE0-D3(BJ) against ωB97M-V": {"on_each_member's_sign": {"agree": 4, "disagree": 0}, "on_each_pair's_order": {"agree": 6, "disagree": 0}, "mean_difference": -0.05, "mean_absolute_difference_as_percent_of_the_mean_size": 4.3, "mean_absolute_difference_in_changes_between_members_as_percent_of_their_mean_size": 8.2}, "r²SCAN-D4 against ωB97M-V": {"on_each_member's_sign": {"agree": 4, "disagree": 0}, "on_each_pair's_order": {"agree": 6, "disagree": 0}, "mean_difference": 0.015, "mean_absolute_difference_as_percent_of_the_mean_size": 1.7, "mean_absolute_difference_in_changes_between_members_as_percent_of_their_mean_size": 4.4}, "B2GP-PLYP-D3(BJ) against ωB97M-V": {"on_each_member's_sign": {"agree": 4, "disagree": 0}, "on_each_pair's_order": {"agree": 6, "disagree": 0}, "mean_difference": -0.045, "mean_absolute_difference_as_percent_of_the_mean_size": 4.7, "mean_absolute_difference_in_changes_between_members_as_percent_of_their_mean_size": 9.3}, "CCSD(T) against ωB97M-V": {"on_each_member's_sign": {"agree": 4, "disagree": 0}, "on_each_pair's_order": {"agree": 6, "disagree": 0}, "mean_difference": -0.035, "mean_absolute_difference_as_percent_of_the_mean_size": 3.0, "mean_absolute_difference_in_changes_between_members_as_percent_of_their_mean_size": 1.1}}}]}